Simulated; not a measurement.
{"formula": "CaMgSnF6", "space_group": "P312", "property": "lattice thermal conductivity", "of": {"temperature_K": 300}, "method": {"name": "harmonic phonons by finite displacements in r²SCAN", "program": "Our DFT code for the forces and phonopy 4.13 for the interpolation, with our own scripts for the force constants and sums", "known_error": "In our tests of r²SCAN, 11 of 136 crystals with a measured structure had an imaginary mode, and in 7 crystals whose lowest mode was at 20i to 73i cm⁻¹, VASP's lay within 9 cm⁻¹ of it."}, "notes": ["The values leave out spin–orbit coupling.", "The remaining notes are on the crystal's structure and ground state.", "The gap of a halide in r²SCAN is typically 25 to 35% too narrow, by our tests."], "caution": "Some of these results are doubtful; see the notes after them.", "structure": {"cell": {"a": 5.619, "c": 4.94}, "sites": [["Ca", "1a", 0, 0, 0], ["Mg", "1c", "1/3", "2/3", 0], ["Sn", "1f", "2/3", "1/3", 0.5], ["F", "6l", 0.0376, 0.3654, 0.2215]], "relaxed_in": "r²SCAN", "starting_structure": "a calculated one from the Alexandria database"}, "values": {"conductivity_W_per_m_K": null}, "ground_state": {"method": "r²SCAN", "program": "our DFT code", "energy_above_hull_meV_per_atom": 123, "magnetic_order": "none"}, "notes_on_the_results": {"notes": ["No conductivity was calculated, since the Boltzmann equation needs every phonon to be real.", "There are imaginary modes at 4 of the 8 wavevectors that were calculated. The lowest calculated mode is 46i cm⁻¹ at Γ. It has 83% of its kinetic energy on F. F moves furthest. So the crystal would distort at 0 K, unless zero-point motion prevents it. Heat can make such a structure stable, which harmonic phonons can't show."]}, "run_times": {"this_property": ["Our DFT code, r²SCAN single point, 47 runs: from 11 s (9 atoms, 96 k-points) to 24 s (18 atoms, 48 k-points) on 4 vCPUs (Intel Xeon), summing to 15 min.", "Our DFT code, r²SCAN single point, 43 runs: from 10 s (27 atoms, 32 k-points) to 40 s (54 atoms, 16 k-points) on 16 vCPUs, summing to 12 min.", "Our DFT code, r²SCAN DFPT permittivity and Born charges with their ground state (9 atoms, 80 k-points, further k-points of its own for the field's response): 17 s on 4 vCPUs (Intel Xeon).", "phonopy, phonon spectrum and thermal properties from given force constants (9 atoms): 3 s on 4 vCPUs (Intel Xeon).", "phonopy, phonon density of states from given force constants (9 atoms): 3 s on 4 vCPUs (Intel Xeon).", "Together these used 4.3 vCPU-hours."]}}